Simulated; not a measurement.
{"formula": "BaSnS2", "space_group": "P2_1/c", "property": "band gap under pressure", "method": {"name": "r²SCAN+rVV10, from cells of slightly less and more volume with the shape and atoms relaxed, at 0 K", "program": "dft", "known_error": "In our tests of r²SCAN on nine mostly stiff crystals without moments, the gap's dE/d ln V was on average 1.0 eV from the measured one and its dE/dP 7 meV per GPa, though a soft crystal's error per GPa can be many times that."}, "notes": ["The slopes leave out spin–orbit coupling, which can change them.", "The remaining notes are on the crystal's structure and ground state.", "The gap in r²SCAN+rVV10 is typically 20 to 30% too narrow, by our tests."], "caution": "Some of these results are doubtful; see the notes after them.", "structure": {"cell": {"a": 6.102, "b": 12.155, "c": 6.262, "beta": 97.26}, "sites": [["Ba", "4e", 0.063, 0.1188, 0.2594], ["Sn", "4e", 0.4527, 0.6317, 0.6979], ["S", "4e", 0.1311, 0.125, 0.7669], ["S", "4e", 0.4221, 0.6605, 0.1061]], "relaxed_in": "r²SCAN+rVV10", "starting_structure": "a measured one from the Crystallography Open Database"}, "values": {"gap_slope_with_pressure_meV_per_GPa": null, "gap_slope_with_log_volume_eV": null, "least_direct_gap_slope_with_log_volume_eV": null, "hydrostatic_bulk_modulus_GPa": 31.2}, "ground_state": {"method": "r²SCAN+rVV10", "program": "dft", "energy_above_hull_meV_per_atom": 0, "band_gap_eV": 2.02, "band_gap_with_spin_orbit_eV": 2.0, "magnetic_order": "none"}, "notes_on_the_results": {"notes": ["With 2% less and more volume (steps of 0.02 in ln V), and the shape and atoms relaxed, the pressure changes by +0.65 and −0.60 GPa, which is a bulk modulus of 31.2 GPa. Each 1% of volume changes a by 0.22%, b by 0.46% and c by 0.27%, and the angles too.", "The r²SCAN+rVV10 gap changes by +42 meV when squeezed and by −32 meV when stretched. Those make no single slope. The squeezed side alone gives a dE/d ln V of −2.08 eV and the stretched side −1.61, and neither counts as a result.", "The least direct gap changes by +86 meV when squeezed and by −67 meV when stretched. Those make no single slope. The squeezed side alone gives a dE/d ln V of −4.30 eV and the stretched side −3.37, and neither counts as a result."]}, "run_times": {"this_property": ["r²SCAN+rVV10 relaxation in a fixed cell, 9 runs (16 atoms, 84 k-points): from 14 s (4 steps) to 40 s (3 steps) on 16 vCPUs, summing to 3.5 min.", "r²SCAN+rVV10 single point with band energies, 3 runs (16 atoms, bands at 37 k-points): from 9 s to 12 s (both of those: 20 k-points) on 16 vCPUs (AMD EPYC), summing to 30 s.", "Together these used 63 vCPU-minutes."]}}